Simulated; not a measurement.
{"formula": "Ba3Ti3O6(BO3)2", "space_group": "P-62m", "property": "elastic stiffness", "method": {"name": "r²SCAN, from the stresses under small strains with the atoms relaxed, at 0 K", "program": "dft", "known_error": "In our tests of r²SCAN on semiconductors and insulators without moments, the bulk modulus was typically 6% from the measured one (167 crystals), and the shear modulus 4%, mostly too high (57)."}, "notes": ["The remaining notes are on the crystal's structure and ground state.", "The gap in r²SCAN is typically 20 to 30% too narrow, by our tests."], "caution": "Some of these results are doubtful; see the notes after them.", "values": {"bulk_modulus_GPa": null, "shear_modulus_GPa": null, "young_modulus_GPa": null, "poisson_ratio": null, "elastically_stable": null, "elastic_constants_GPa": null, "density_g_per_cm3": 4.99}, "structure": {"cell": {"a": 8.8, "c": 3.814}, "sites": [["Ba", "3f", 0.4041, 0, 0], ["Ti", "3g", 0.7657, 0, 0.5], ["B", "2d", "1/3", "2/3", 0.5], ["O", "3f", 0.7363, 0, 0], ["O", "3g", 0.1855, 0, 0.5], ["O", "6k", 0.1858, 0.6813, 0.5]], "relaxed_in": "r²SCAN", "starting_structure": "a measured one from the Crystallography Open Database"}, "ground_state": {"method": "r²SCAN", "program": "dft", "energy_above_hull_meV_per_atom": 14, "magnetic_order": "none"}, "notes_on_the_results": {"notes": ["Two cells with opposite strains lie on average 0.55 meV per atom lower than they would if their stress were linear in the strain, so the stresses give no reliable elastic constants. That happens where the structure is a shallow saddle at 0 K, so that a small strain of either sign tips its atoms off their places.", "A linear fit to the stresses all the same gives, in GPa, C₁₁ = 253, C₁₂ = 100, C₁₃ = 99.7, C₃₃ = 250, C₄₄ = 42.1 (atoms relaxed under strains of about 1%, x along a and y in the plane of a and b). Hill's mean of those gives a bulk modulus of 150 GPa and a shear modulus of 60.1 GPa. These numbers may be far off, and don't count as results."]}, "run_times": {"this_property": ["r²SCAN relaxation in a fixed cell for the elastic constants, 5 runs (20 atoms, 128 k-points): from 18 s (2 steps) to 3.1 min (9 steps) on 4 vCPUs, summing to 7.5 min."]}}